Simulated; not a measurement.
{"formula": "ScMg2Au", "space_group": "P4mm", "property": "plasma frequency and Fermi velocity", "method": {"name": "r²SCAN", "program": "The DFT code and BoltzTraP2 26.3.1", "known_error": "In our tests on 28 metals, its plasma frequencies missed the measured ones by 13% in the median and were mostly too high, most of all in the magnets Fe and FeSn, at 1.7 and 2.6 times the measured."}, "notes": ["BoltzTraP2 interpolated the bands from 243 irreducible k-points. The sums over the Fermi surface are at 300 K, without spin–orbit coupling. The plasma frequency is Drude's, unscreened. All electrons are taken to have one mean free path λ, which isn't calculated. Correlations that make electrons heavier are left out."], "values": {"plasma_frequency_eV": 4.75, "rms_fermi_velocity_1e5_m_per_s": 6.62, "resistivity_times_mean_free_path_1e-16_ohm_m2": 14.8, "lowest_plasma_frequency_eV": 4.72, "highest_plasma_frequency_eV": 4.8, "resistivity_times_mean_free_path_along_best_axis_1e-16_ohm_m2": 14.1, "resistivity_times_mean_free_path_along_worst_axis_1e-16_ohm_m2": 15.2}, "structure": {"cell": {"a": 3.45, "c": 6.875}, "sites": [["Sc", "1a", 0, 0, 0], ["Mg", "1a", 0, 0, 0.4472], ["Mg", "1b", 0.5, 0.5, 0.7103], ["Au", "1b", 0.5, 0.5, 0.2148]], "relaxed_in": "r²SCAN", "starting_structure": "a calculated one from the Alexandria database"}, "ground_state": {"method": "r²SCAN", "program": "dft", "energy_above_hull_meV_per_atom": 86, "magnetic_order": "none"}, "notes_on_the_results": {"notes": ["The plasma frequency is 4.72 eV in the ab plane and 4.80 along c, with a root mean square of 4.75. On their own k-mesh, these sums have 0.40 states per eV and atom at the Fermi level.", "The resistivity times λ is 15.2 × 10⁻¹⁶ Ω m² in the ab plane and 14.1 along c, with a harmonic mean of 14.8."]}, "run_times": {"this_property": ["r²SCAN single point with band energies, 3 runs (4 atoms, 512 k-points): from 19 s (bands at 105 k-points) to 27 s (bands at 320 k-points) on 4 vCPUs (Intel Xeon), summing to 69 s.", "BoltzTraP2, band interpolation and Boltzmann transport, 2 runs (4 atoms, 5 bands): 11 s (243 irreducible k-points) and 14 s (105 irreducible k-points) on 4 vCPUs (AMD EPYC).", "Together these used 6.3 vCPU-minutes."]}}